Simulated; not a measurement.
{"formula": "Nd5Ir3", "space_group": "P4/ncc", "property": "relaxed structure and formation energy", "method": {"name": "r²SCAN", "program": "our DFT code", "known_error": "On compounds of trivalent lanthanides with 4f in the core in our tests, it missed measured volumes by 1.5% and five formation enthalpies by 0.1 eV per atom on average. Its competing phases and elements may have used any of our builds. Put on one zero, their energies agreed within 0.13 meV per atom in nine of ten, but about one magnetic run in fifty ended in another state."}, "notes": ["A learned potential took the relaxation's first steps, and DFT finished it. No distortion of lower symmetry was looked for, except any that an order of spins or orbitals brings, so the crystal may be unstable against one.", "The values with spin–orbit coupling rest on a further run, with no atom moved. All the others leave it out. In our tests on six compounds, our DFT code and VASP differed by 0.01 eV per atom on average in the coupling's effect on the formation energy. The coupling's change in the states at the Fermi level is from a coarse mesh of k-points, which in our tests left it up to 0.06 per eV per atom off.", "The hull is built from a list of measured and predicted phases of these elements, in the same method. Most of those were relaxed by a learned potential and then loosely by DFT, which in a few left the potential's cell as it was.", "The states at the Fermi level are averaged over about 0.1 eV.", "A label such as Nd1 counts that element's sites, in the structure's order.", "The formation energy is relative to double hcp Nd and fcc Ir.", "Nd is calculated as trivalent, with its 4f electrons held in the core, so their moment and levels are left out. Its PAW file is pslibrary's, regenerated with an added f projector that was set by agreement with VASP.", "Holding 4f in the core leaves false steps in formation energy from one lanthanide to the next. The energy above the hull mostly cancels these steps. A frozen 4f shell overstates the lanthanides' contraction.", "Its values with spin–orbit coupling are our DFT code's without it, plus the changes that VASP finds in r²SCAN, since our DFT code can't add it with our PAW files that hold 4f electrons in the core."], "structure": {"origin_choice": 2, "cell": {"a": 11.225, "c": 6.566}, "sites": [["Nd", "4b", 0.75, 0.25, 0], ["Nd", "16g", 0.0427, 0.1592, 0.1119], ["Ir", "4c", 0.25, 0.25, 0.3731], ["Ir", "8f", 0.0965, 0.9035, 0.25]], "relaxed_in": "r²SCAN", "before_relaxation": {"source": "a calculated one from the Materials Project", "space_group": "P4/ncc", "origin_choice": 2, "cell": {"a": 11.234, "c": 6.56}, "sites": [["Nd", "4b", 0.75, 0.25, 0], ["Nd", "16g", 0.0425, 0.1593, 0.1128], ["Ir", "4c", 0.25, 0.25, 0.3755], ["Ir", "8f", 0.0964, 0.9036, 0.25]]}}, "values": {"formation_energy_eV_per_atom": -0.693, "energy_above_hull_meV_per_atom": 0, "band_gap_eV": 0.0, "states_at_fermi_level_per_eV_per_atom": 0.71, "unenhanced_sommerfeld_coefficient_mJ_per_K2_per_mol_of_atoms": 1.69, "density_g_per_cm3": 10.42, "volume_Å3_per_atom": 25.85, "magnetic_order_without_4f_moments": "none", "formation_energy_with_spin_orbit_eV_per_atom": -0.704, "band_gap_with_spin_orbit_eV": 0.0, "states_at_fermi_level_with_spin_orbit_per_eV_per_atom": 0.7, "dimensions_of_bonding": 3, "is_polar": false, "nearest_neighbours_Å": {"Nd–Ir": 2.93}, "neighbours": {"Nd1": "4 Ir at 2.94 Å and 6 Nd (2 at 3.28 and 4 at 3.52 Å)", "Nd2": "5 Ir at 2.93 to 3.28 Å and 8 Nd at 3.52 to 3.86 Å", "Ir1": "8 Nd (4 at 2.99 and 4 at 3.06 Å) and 2 Ir at 3.28 Å", "Ir2": "8 Nd at 2.93 to 3.28 Å"}, "lowest_mixture_of_other_formulas": [{"formula": "Nd3Ir2", "space_group": "R-3", "share_of_atoms": 0.625, "formation_energy_eV_per_atom": -0.683, "structure_is_by_analogy": true}, {"formula": "Nd2Ir", "space_group": "Pnma", "share_of_atoms": 0.375, "formation_energy_eV_per_atom": -0.64, "structure_is_from": "Alexandria"}], "energy_above_that_mixture_meV_per_atom": -26}, "measured": ["The measured enthalpy of formation is −0.619 ± 0.028 eV per atom, by direct synthesis calorimetry, taken here to be of the form with space group P4/ncc (Guo and Kleppa, Metallurgical and Materials Transactions B, 1995).", "A measured enthalpy of formation is usually for about 298 K, and from the elements in their standard states. It includes zero-point motion and the heat that the compound and its elements take up from 0 K, which a calculated formation energy leaves out.", "Measured: formation enthalpy -478 kJ/mol (give or take 0.028, by direct synthesis calorimetry).", "Measured: formation enthalpy -0.6187 eV/atom (powder, direct synthesis calorimetry)."], "notes_on_the_results": {"notes": ["Learned potentials relaxed some other structures of this formula and put them higher, and DFT didn't calculate them. The nearest is in space group P6_3/mcm, and is estimated to lie about 60 meV per atom higher.", "The relaxed crystal is itself among the listed phases, one from the Materials Project, and the Materials Project or the COD lists a sample in its space group.", "No lower state came from starting with parallel or opposed spins."]}, "run_times": {"relaxation_and_ground_state": ["The learned potential PET-OMat, first guess at the structure, which DFT may not use (32 atoms): 9 s on 4 vCPUs (Intel Xeon).", "Our DFT code, r²SCAN single point, 7 runs (32 atoms): from 65 s (128 k-points) to 2.5 min (54 k-points, spin-polarised, light settings) on 4 vCPUs, summing to 11 min.", "Our DFT code, r²SCAN single point, 7 runs (light settings): from 9 s (32 atoms, 54 k-points) to 86 s (64 atoms, 24 k-points, spin-polarised) on 16 vCPUs (AMD EPYC), summing to 3.4 min.", "Our DFT code, r²SCAN relaxation (32 atoms, 54 k-points, 5 steps): 28 s on 16 vCPUs (AMD EPYC).", "Our DFT code, r²SCAN single point with band energies (32 atoms, 54 k-points, bands at 54 k-points): 2.4 min on 4 vCPUs (Intel Xeon 6975P-C)."]}}